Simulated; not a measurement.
{"formula": "Y2MgIrO6", "space_group": "R3", "property": "Mössbauer parameters", "of": {"nucleus": "193Ir"}, "method": {"name": "r²SCAN", "program": "dft", "known_error": "These runs use the DFT code's usual PAW data, as the ground state did."}, "notes": ["The hyperfine field rests on the calculated magnetic order, leaves out its orbital and dipolar parts, which can be as large, and isn't given as a value. It has hardly been tested at this nucleus, and may be several times off.", "Spin–orbit coupling is left out, which can move the gradients at and beside Ir. In our tests it moved some heavy elements' by next to nothing, and Bi's in Bi₂Se₃ by over half.", "The gradients are those of the magnetic state, whose order, uneven filling of the orbitals or slight distortion can give a site a gradient or an asymmetry that the structure's symmetry forbids.", "The gradient at Ir depends on how its open d shell is filled, which spin–orbit coupling, left out here, can change. In our tests on four salts of Fe with nearly degenerate d orbitals, the splittings were mostly 1.6 to 3 times too large.", "The remaining notes are on the crystal's structure and ground state.", "The magnetic orders were compared without spin–orbit coupling, which is strong on Ir, and can change which is lowest.", "r²SCAN can choose the wrong magnetic order, or give one to a crystal that really has none."], "caution": "The crystal's structure or ground state is in some doubt; see the notes after the results.", "values": {"sites": {"Ir": {"isomer_shift_mm_per_s": -1.08, "quadrupole_splitting_mm_per_s": -4.58, "Vzz_1e21_V_per_m2": -29.6, "asymmetry": 0.12, "Vzz_axis": "towards a neighbouring O", "contact_hyperfine_field_T": null}}}, "structure": {"cell": {"a": 5.491, "c": 13.673}, "sites": [["Y", "3a", 0, 0, 0], ["Y", "3a", 0, 0, 0.4973], ["Mg", "3a", 0, 0, 0.2246], ["Ir", "3a", 0, 0, 0.718], ["O", "9b", 0.0675, 0.345, 0.7938], ["O", "9b", 0.0702, 0.7181, 0.2953]], "relaxed_in": "r²SCAN", "starting_structure": "a calculated one from the Alexandria database"}, "ground_state": {"method": "r²SCAN", "program": "dft", "energy_above_hull_meV_per_atom": 95, "magnetic_order": "antiferromagnetic"}, "notes_on_the_results": {"notes": ["The parameters are for atoms at rest. Velocities are for the γ ray of 73 keV. The splitting has the sign of eQVzz, for the ground level's tabulated quadrupole moment Q of +751 mb (Stone, IAEA, INDC(NDS)-0833, 2021).", "At Ir the calculation gives a contact hyperfine field of size 34.1 T.", "By Löwdin's projections in the DFT code, Ir's d orbitals hold 7.03 electrons, and dxy + dx²−y² − (dxz + dyz)/2 − dz² is −0.56, with z along the axis of Vzz. These counts move charge from anions to cations, so they compare only between sites with like neighbours, and to about 0.03 electron. A positive imbalance makes Vzz more positive, but uneven p orbitals, which aren't counted, often outweigh it.", "The isomer shift is against Ir metal, from the density at the nucleus by a straight line that is fitted to the measured shifts of 7 sites. So few sites make the known error itself unsure, and five of them are complex ions, which we calculated in salts of our own choice.", "The remaining notes are on the crystal's structure and ground state.", "Another structure of this formula, one built by analogy with a form of Pr₂MgIrO₆, in space group P2_1/c, lies 63 meV per atom below the crystal.", "In its magnetic order, a distortion strains the crystal by up to 1.3% and shifts atoms by up to 0.04 Å, which is averaged out in the structure that is given.", "Without a U, the gap in r²SCAN of a compound with moments on an open d shell can be several times too narrow.", "We don't give the band gap with spin–orbit coupling, which is in doubt."]}, "run_times": {"this_property": ["r²SCAN single point with electric field gradients (20 atoms, 200 k-points, spin-polarised): 87 s on 16 vCPUs (Intel Xeon).", "r²SCAN single point (20 atoms, 200 k-points, spin-polarised): 73 s on 16 vCPUs (Intel Xeon).", "Together these used 43 vCPU-minutes."]}}